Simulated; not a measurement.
{"formula": "Na2HgO2", "space_group": "I4/mmm", "property": "point defect", "of": {"defect": "interstitial Na"}, "method": {"name": "r²SCAN supercell at one k-point, searched from several starting structures in PBEsol, corrected for its size, and set against HSE06's band edges", "program": "VASP 6.6.1, with our DFT code for the band edges and the permittivity, and pydefect 0.10.1 for the correction"}, "notes": ["Charges from +1 to −1 were calculated, in a supercell of 60 atoms whose images lie 9.8 Å apart. There, at one mean-value k-point, away from Γ, VASP relaxed seven defect structures with PBEsol, and then, with r²SCAN, the best at each charge that the defect held. A relaxation stops, often at its first step in the second functional, once it is predicted to gain under 4 meV more in the first or 8 meV in the second, and that gain is counted. One that runs out of steps may have up to 50 meV left. The size correction (after Kumagai and Oba) uses a static permittivity of 5.8 to 7.3 by axis.", "Only its likeliest places were calculated, so a lower one may have been missed. Only the nearest neighbours are listed, so longer bonds may be left out. HSE06 often makes so wide a gap too narrow, by a few tenths of an eV or, in the widest, by over 2 eV, so levels may lie further from one edge or both than is given, and one just inside the true gap may be missed. The edges' error also passes into the formation energies of charged states, and of those with a shallow or localised carrier.", "The remaining notes are on the crystal's structure and ground state.", "The gap in r²SCAN is typically 20 to 30% too narrow, by our tests."], "caution": "Some of these results are doubtful; see the notes after them.", "values": {"host_band_gap_eV": 2.96, "stable_charges": [1], "further_charges_may_be_stable": true, "transition_levels": [], "formation_energy_with_fermi_level_at_valence_band_top_eV": {"+1": -0.5}, "formation_energy_with_fermi_level_in_mid_gap_eV": 0.98, "growth_for_these_energies": {"favours_the_defect": "most", "chemical_potentials_from_elements_at_0_K_eV": {"Na": -1.05}, "in_equilibrium_with": ["elemental Hg", "solid Na₂O from the Materials Project"]}, "opposite_growth": {"chemical_potentials_from_elements_at_0_K_eV": {"Na": -1.92}, "in_equilibrium_with": ["elemental Hg", "O₂ gas at 1000 K and 1 bar"], "adds_to_formation_energy_eV": 0.87}}, "structure": {"cell": {"a": 3.388, "c": 13.296}, "sites": [["Na", "4e", 0, 0, 0.3229], ["Hg", "2a", 0, 0, 0], ["O", "4e", 0, 0, 0.1487]], "relaxed_in": "r²SCAN", "starting_structure": "a measured one from the Crystallography Open Database"}, "ground_state": {"method": "r²SCAN", "program": "our DFT code", "energy_above_hull_meV_per_atom": 0, "magnetic_order": "none"}, "notes_on_the_results": {"notes": ["Aligned by the mean electrostatic potential, HSE06's valence-band top lies 0.75 eV below r²SCAN's, and its conduction-band bottom 0.11 eV above r²SCAN's, whose gap is 2.09 eV with the supercell's settings. These values leave out spin–orbit coupling, which narrows the ground state's gap by 0.09 eV. Unless it is said below, a deep level stays put while those edges move, so its depth changes by that edge's shift.", "At a charge of +1, it has 4 O at 2.13 to 2.15 Å and 4 Na at 2.35 Å. At a charge of −1, it has 2 O at 2.22 Å, 1 Hg at 2.65 Å and 1 Na at 2.67 Å, and one Hg atom has moved 1.3 Å away from it.", "From its element at 0 K, whatever else that would form, it costs 1.05 eV less.", "At a charge of −1 the defect has more electrons than its kind usually holds. The extra electrons may be trapped on the host's atoms beside it, and no run shows whether they would be lower if trapped far away.", "A charge more negative than 0 would be unusual for this defect, and isn't counted. Whether a charge more negative than +1 is stable isn't known, since that turns on an energy that this method can't give.", "These numbers aren't settled, and are only for information. With the Fermi level at the valence-band top, the formation energy came out at 4.93 eV at a charge of −1. Counted from the valence-band top, the runs put the level (+1/−1) at 2.71 eV.", "O₂ is taken as no richer than at 1000 K and 1 bar, and all else is at 0 K. With the Fermi level less than 0.50 eV above the valence-band top its energy is below zero, so it would form until it had pushed the Fermi level back.", "The remaining notes are on the crystal's structure and ground state.", "Learned potentials relaxed some other structures of this formula and put them higher, and DFT didn't calculate them, so one may still be lower."], "on_the_method": {"known_error": "This sort of defect wasn't checked systematically, but donors' levels deeper than 0.1 eV were 0.4 eV from measured ones on average, and anion vacancies' 0.6 eV; formation energies were 0.5 eV off for Schottky and Frenkel pairs, nearly all in halides, and a like calculation of neutral oxygen vacancies was 0.8 eV off."}}, "run_times": {"this_property": ["Our DFT code, r²SCAN single point (5 atoms, 147 k-points): 3 s on 4 vCPUs (AMD EPYC).", "Our DFT code, HSE06 single point with band energies, 2 runs (5 atoms, 147 k-points): 14 s (bands at 1 k-point) and 19 s (bands at 2 k-points) on 16 vCPUs (AMD EPYC).", "Our DFT code, r²SCAN single point with band energies (5 atoms, 243 k-points, bands at 4 k-points): 5 s on 4 vCPUs (AMD EPYC).", "Our DFT code, r²SCAN DFPT Γ-point phonons, permittivity and Born charges with their ground state (5 atoms, 243 k-points, further k-points of its own for the field's response): 24 s on 4 vCPUs (AMD EPYC).", "pydefect, finite-size charge corrections, 7 runs: 2 to 3 s each on 4 vCPUs (AMD EPYC), summing to 19 s.", "Its runs, timed or not, include those on the perfect crystal, and any on an element, but not those behind its hull of competing phases."]}}